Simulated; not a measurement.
{"defect": "a vacancy of O", "place": "0.7 Å into the amorphous HfSiO₄ from interface 2, the lower (001) face of Si under HfSiO₄", "stack": "HfSiO₄ on Si(001)", "series": ["the O vacancy in a stack of HfSiO₄ on Si(001), by its depth at interface 2, the lower (001) face of Si under HfSiO₄"], "model": "The clean cell has 234 atoms and is 10.9 × 10.9 Å in the plane. It repeats 17 Å of Si and 16 Å of amorphous HfSiO₄, with no vacuum. The cell is a periodic stack of 17 Å of Si(001), at its own r²SCAN lattice in the plane, and 16 Å of amorphous HfSiO₄, of about 5.5 g/cm³. The channel's two faces have 24 Si–O and 4 Si–H bonds, and 2 Si–Si between their own atoms. The film has just enough oxygen to close every shell. The learned potentials NEP89 and PET-MAD melted the film and cooled it over about 160 ps, with restraints that kept the faces' chosen bonds, the layers and a small dipole, and kept it from crystallising. It was chosen from several such quenches for a clean gap and a weak field in the channel, in r²SCAN. r²SCAN made and undid 24 defects in it, to let it settle, and relaxed its atoms and its period. A real interface has many local structures, and this is only one model.", "method": "Plane-wave PAW DFT in our DFT code, with waves that fade out about a cutoff of 510 eV and end at 561, the one k-point (¼, ¼, ¼) and 0.01 eV of Gaussian smearing. The meta-GGA r²SCAN and the screened hybrid HSE06 each relaxed all the atoms, at a fixed lattice. The learned potential PET-MAD, which knows no charge, relaxed 44 starts near this site and proposed 6 forms. Rough neutral single points, and then the relaxed states' orbitals, suggested which charges could be stable with the Fermi level between about -1.6 and 2.6 eV on HSE06's scale below. No charge past ±4 was tried, nor past ±2 in a cell that differs from the clean one only by an O atom or an added H. r²SCAN relaxed the likeliest forms, and some that were built by rule, with the charge +2, +1, 0 or −1. In each charge that it held, it also relaxed any new form among the lowest two that another learned potential found from those forms and 32 or more distortions. That search had two rounds, whose starts and forms are counted together, repeats included. The second had more and other distortions, and handed up to twice as many forms to r²SCAN. HSE06 relaxed the lowest of them and further starts, with the charge +2, +1, 0 or −1. Each charge's lowest state was then solved again, in every functional, with a free spin and a search for lower electronic states. A charge counts only if it stays at the defect. Its periodic images are removed by this study's own solution of Komsa and Pasquarello's model, with a Gaussian charge and a fitted dipole between layers of calculated permittivity, lined up at the far atoms. As a check, HSE06 relaxed each state again in a cell of twice the area, without that search. A layer's band edges are calculated apart, in the same functional on a k-mesh, and lined up by the potential at its inner atoms. They are the bulk material's, and lack a thin layer's confinement, though a monolayer's are those of the lone sheet. A crystal's have r²SCAN's shift from spin–orbit coupling, which nothing else has, and a glass's lie in the tails of its bands. No energy has vibrations or temperature.", "known_errors": "Against 10 measured levels of dangling bonds at Si and SiC under SiO₂, HSE06 was 0.58 eV off on average (28% of the gap). That failed our check, as it did no better between like cases than predicting no change. On Si its +1/0 levels were on average 0.31 eV too low (28%), and its 0/−1 levels 0.13 eV too high (12%). On SiC those of a C adatom over a second-layer C, which may not be the measured centre, were 2.01 eV too high (62%). Against 46 measured levels of main-group defects in bulk crystals, placed in the middle of such stacks' channels, HSE06 gave a value for 43, and was 0.13 eV off on average (7% of the gap). That missed our marks, but beat predicting no change between like cases. Against 24 measured levels of transition metals placed likewise, HSE06 was 0.18 eV off on average (13% of the gap). That passed our check. Against 9 measured levels in insulators, which are less surely assigned, HSE06 gave a value for 7, and was 0.54 eV off on average (8% of the insulator's calculated gap), mostly too low. That missed our marks, but beat predicting no change between like cases. Against 36 measured valence offsets at insulators, HSE06 was 0.73 eV off on average (36% of their size), mostly too low. That missed our marks, but beat predicting no change between like cases. HSE06's isotropic hyperfine couplings were a median of 22% from 9 measured ones. That missed our marks, but beat predicting no change between like cases. A 4×4 k-mesh moved r²SCAN's formation energies of seven defects by up to 0.03 eV (about 1%) in a stack on Si that is 12 Å wide, and a Si vacancy's by 0.18 eV (about 5%) in one of 11 Å. The search for forms had one round unless the method says two, and it can miss a lower one, above all in a glass. After one round, a harder search put some charge over 0.1 eV lower in r²SCAN in 18 of 70 random defects, by 0.55 eV on average (19% of those formation energies) and up to 1.3. After two, a third round did so in 8 of 50 others, by 0.47 eV on average (23% of those formation energies) and up to 1.0. A state with fewer than two unpaired electrons had our DFT code's light search for lower electronic states, and its standard one lowered none of 180 such states. In 139 defects, VASP's r²SCAN levels on the same structures differed by 0.02 eV on average (0.8% of the first layer's HSE06 gap).", "notes": ["A cell of twice the area moves HSE06's energy of charge +2 by +0.18 eV, so the values aren't converged to better than that.", "No vacancy was annealed. An ionic glass can close up around an ionised one, so charge +2 may reach lower forms, which would raise its levels. In two bulk cells of amorphous IGZO, anneals gained 0.5 to 0.9 eV, though much of that may have been the glass's own ageing.", "The defect may have further levels in its own layer's wider gap, since a charge whose orbital lies in the bands of Si can't be kept on it here.", "At a level outside the gap of Si, one of the two charges would in time give its carrier to those bands. It stays at the defect here, since this thin cell's gap is wider or its own atoms hold it."], "conventions": "Edges, levels and orbitals count from each functional's own valence edge of Si, where that layer comes nearest to the defect. A formation energy has the Fermi level there, and exchanges atoms with O₂ molecules. Atoms keep their numbers in the clean stack. The near atoms' places count from the defect's centre, with z across the layers. Each is at its periodic image nearest that, so a bond may cross the cell's edge. An IAO charge is an atom's charge in our DFT code's intrinsic atomic orbitals. A distortion includes any shift of whole layers against each other, which so small a cell can exaggerate.", "the_site_in_the_clean_stack_in_HSE06": {"atoms": [{"atom": "O122", "bonds_angstrom": ["Si 1.647", "Hf 2.145", "Hf 2.187"], "bond_angles_degrees": [91.6, 119.9, 140.0], "iao_charge": -0.83}], "distances_between_its_neighbours_angstrom": [3.11, 3.33, 3.57]}, "band_edges_eV": {"HSE06": {"Si": {"valence": 0.0, "conduction": 1.13}, "amorphous HfSiO₄": {"valence": -3.32, "conduction": 2.58}}, "HISS": {"Si": {"valence": 0.0, "conduction": 1.41}, "amorphous HfSiO₄": {"valence": -3.76, "conduction": 2.97}}, "TASK": {"Si": {"valence": 0.0, "conduction": 1.0}, "amorphous HfSiO₄": {"valence": -3.07, "conduction": 2.65}}, "r²SCAN": {"Si": {"valence": 0.0, "conduction": 0.76}, "amorphous HfSiO₄": {"valence": -2.78, "conduction": 1.97}}, "G₀W₀ from HSE06, in the bulk crystal, on HSE06's scale, with no like correction to the defect's levels": {"known_error": "G₀W₀'s edges aren't shown to be better than the hybrids'. It has no vertex terms or vibrations, its gap of Si is 1.41 eV, or 26% over the 1.12 measured at room temperature, and a start from r²SCAN made seven crystals' gaps 6 to 15% narrower.", "Si": {"valence": -0.55, "conduction": 0.86}}}, "lowest held charges as the Fermi level rises through the gap of Si": {"HSE06": ["+2", "0"], "HISS": ["+2", "0"], "TASK": ["0"], "r²SCAN": ["0"]}, "charge_transition_levels": [{"charges": "+2/+1", "eV": {"HSE06": 0.15, "HISS": 0.22, "TASK": -0.13, "r²SCAN": -0.15}, "against Si": {"in the gap": ["HSE06", "HISS"], "under the valence edge": ["TASK", "r²SCAN"]}, "in_HSE06": {"both_charges_can_be_the_lowest": false, "mass_weighted_distortion_angstrom_root_u": 6.3, "that without the shift of the whole Si against the rest": 4.8, "note": "The two charges differ in their bonds, so the distortion and any relaxation energy include that rebonding, which may have a barrier.", "from the edges of Si, eV": {"over_valence": 0.15, "under_conduction": 0.98}, "from the edges of amorphous HfSiO₄, eV": {"over_valence": 3.47, "under_conduction": 2.43}, "at the fixed atoms of charge +2": {"vertical_level_eV": 0.81, "relaxation_energy_eV": 0.66}, "eV in a cell of twice the area": 0.05}}, {"charges": "+2/0", "eV": {"HSE06": 0.01, "HISS": 0.16, "TASK": -0.27, "r²SCAN": -0.27}, "against Si": {"in the gap": ["HSE06", "HISS"], "under the valence edge": ["TASK", "r²SCAN"]}, "in_HSE06": {"both_charges_can_be_the_lowest": true, "mass_weighted_distortion_angstrom_root_u": 17.3, "that without the shift of the whole Si against the rest": 12.6, "note": "The two charges differ in their bonds, so the distortion and any relaxation energy include that rebonding, which may have a barrier.", "from the edges of Si, eV": {"over_valence": 0.01, "under_conduction": 1.11}, "from the edges of amorphous HfSiO₄, eV": {"over_valence": 3.33, "under_conduction": 2.57}, "eV in a cell of twice the area": -0.07}}, {"charges": "+1/0", "eV": {"HSE06": -0.12, "HISS": 0.1, "TASK": -0.41, "r²SCAN": -0.39}, "against Si": {"under the valence edge": ["HSE06", "TASK", "r²SCAN"], "in the gap": ["HISS"]}, "in_HSE06": {"both_charges_can_be_the_lowest": false, "mass_weighted_distortion_angstrom_root_u": 11.8, "that without the shift of the whole Si against the rest": 8.8, "note": "The two charges differ in their bonds, so the distortion and any relaxation energy include that rebonding, which may have a barrier.", "from the edges of Si, eV": {"over_valence": -0.12, "under_conduction": 1.25}, "from the edges of amorphous HfSiO₄, eV": {"over_valence": 3.2, "under_conduction": 2.7}, "eV in a cell of twice the area": -0.19}}], "U = E(q+1) + E(q−1) − 2E(q), in eV, by q": {"+1": {"HSE06": -0.27, "HISS": -0.12, "TASK": -0.28, "r²SCAN": -0.24}}, "charge_states": [{"charge": "+2", "formation_energy_eV": {"HSE06": 5.14, "HISS": 5.28, "r²SCAN": 5.88}, "in_HSE06": {"net_spin_moment_mu_B": 0, "atoms": [{"atom": "Si4", "bonds_angstrom": {"O116": 1.615, "Si12": 2.255, "Si11": 2.279}, "bond_angles_degrees": [109.3, 116.5, 130.8], "iao_charge": 0.76, "iao_charge_in_the_clean_stack": 1.01}, {"atom": "Hf230", "bonds_angstrom": {"O119": 1.902, "O229": 1.987, "O210": 2.008, "O160": 2.033, "O137": 2.175}, "iao_charge": 1.61, "iao_charge_in_the_clean_stack": 1.6}, {"atom": "Hf179", "bonds_angstrom": {"O121": 1.926, "O176": 2.035, "O137": 2.058, "O216": 2.093, "O160": 2.159}, "iao_charge": 1.68, "iao_charge_in_the_clean_stack": 1.68}, {"atom": "O151", "bonds_angstrom": {"Si141": 1.606, "Hf145": 2.049}, "bond_angles_degrees": [123.5], "iao_charge": -0.91, "iao_charge_in_the_clean_stack": -0.91}, {"atom": "Hf222", "bonds_angstrom": {"O167": 1.987, "O187": 1.99, "O158": 2.067, "O186": 2.125, "O136": 2.179, "O128": 2.226}, "iao_charge": 1.65, "iao_charge_in_the_clean_stack": 1.66}], "distances_across_the_defect_angstrom": {"Hf230–Hf179": 3.24, "Si4–Hf179": 4.23, "Si4–Hf230": 4.27}, "new_bonds_angstrom": {"Hf152–O212": 2.61}, "broken_bonds_angstrom": {"O151–Hf222": 3.11}, "largest_move_of_a_host_atom_angstrom": {"within 5 Å": 0.67, "beyond": 0.46}, "localised_orbitals": [{"eV": 0.82, "spin": "both", "filling": 0.0, "share_on_the_near_atoms": 0.59, "largest_shares": {"Si4": 0.35, "Si12": 0.06, "Si23": 0.06}}], "included_correction_for_periodic_images_eV": 0.11, "near_atoms_angstrom": {"O160": [1.0, 0.15, -1.56], "Hf230": [-0.38, 1.64, -1.44], "Si4": [1.27, -0.47, 1.89], "O119": [-1.29, 1.99, 0.2], "O121": [-1.14, -2.15, -0.29], "Hf179": [-0.25, -1.57, -1.9], "O116": [2.08, -1.43, 0.88], "O137": [-1.5, 0.01, -2.33], "Si11": [-0.52, -1.6, 2.73], "Si3": [-1.29, -3.08, 1.07], "O210": [1.14, 2.95, -1.53], "Si1": [-2.09, 2.77, 1.39], "Hf145": [2.93, 1.27, -2.08], "Si12": [2.38, 1.33, 2.67], "O176": [1.21, -2.83, -2.53], "O123": [3.51, 1.9, -0.26], "O229": [-1.0, 2.76, -2.95], "O216": [-1.32, -2.94, -3.07], "O151": [2.71, 0.66, -4.02], "O167": [0.71, 2.05, -4.95], "O187": [0.42, -0.8, -5.93], "Si141": [3.84, 0.87, -5.14], "Hf222": [1.01, 0.98, -6.6], "O128": [3.21, 0.66, -6.65], "O158": [-0.85, 1.59, -7.25], "O136": [1.5, -0.5, -8.12], "O186": [1.26, 2.5, -8.06]}}, "change of HSE06's formation energy in a cell of twice the area, eV": 0.18, "higher_forms_without_the_electronic_search": {"r²SCAN": [{"eV_higher": 0.63, "net_spin_moment_mu_B": 0, "new_bonds_angstrom": {"Si4–Si7": 2.43, "Si10–O116": 1.66}, "broken_bonds_angstrom": {"Si4–O116": 3.33, "Si7–Si10": 3.06, "O151–Hf222": 3.05}}]}}, {"charge": "+1", "formation_energy_eV": {"HSE06": 5.29, "HISS": 5.5, "r²SCAN": 5.73}, "in_HSE06": {"net_spin_moment_mu_B": 1, "atoms": [{"atom": "Si4", "bonds_angstrom": {"O116": 1.657, "Si11": 2.317, "Si12": 2.32}, "bond_angles_degrees": [104.3, 110.6, 116.1], "iao_charge": 0.47, "iao_charge_in_the_clean_stack": 1.01}, {"atom": "Hf230", "bonds_angstrom": {"O119": 1.901, "O210": 1.995, "O229": 2.013, "O160": 2.061, "O137": 2.206}, "iao_charge": 1.57, "iao_charge_in_the_clean_stack": 1.6}, {"atom": "Hf179", "bonds_angstrom": {"O121": 1.922, "O176": 2.047, "O137": 2.058, "O216": 2.105, "O160": 2.173}, "iao_charge": 1.66, "iao_charge_in_the_clean_stack": 1.68}, {"atom": "O151", "bonds_angstrom": {"Si141": 1.598, "Hf145": 2.086}, "bond_angles_degrees": [121.5], "iao_charge": -0.92, "iao_charge_in_the_clean_stack": -0.91}, {"atom": "Hf222", "bonds_angstrom": {"O167": 1.983, "O187": 1.984, "O158": 2.085, "O186": 2.141, "O136": 2.202, "O128": 2.24}, "iao_charge": 1.66, "iao_charge_in_the_clean_stack": 1.66}], "distances_across_the_defect_angstrom": {"Hf230–Hf179": 3.24, "Si4–Hf230": 3.59, "Si4–Hf179": 3.75}, "broken_bonds_angstrom": {"O151–Hf222": 2.94}, "largest_move_of_a_host_atom_angstrom": {"within 5 Å": 0.47, "beyond": 0.42}, "hirshfeld_spins": {"Si4": 0.44, "Hf230": 0.09}, "hyperfine_couplings_MHz": [{"atom": "Si4", "isotope": "Si-29", "isotropic": -193.9, "principal_values": [-307.6, -138.1, -136.0]}, {"atom": "O160", "isotope": "O-17", "isotropic": -23.5, "principal_values": [-37.7, -16.6, -16.3]}, {"atom": "Si12", "isotope": "Si-29", "isotropic": -20.4, "principal_values": [-36.5, -13.5, -11.3]}, {"atom": "O116", "isotope": "O-17", "isotropic": -20.6, "principal_values": [-32.7, -14.9, -14.3]}], "localised_orbitals": [{"eV": 0.93, "spin": "down", "filling": 0.0, "share_on_the_near_atoms": 0.74, "largest_shares": {"Si4": 0.36, "Si12": 0.07, "Si11": 0.06, "Hf230": 0.06}}, {"eV": 2.15, "spin": "up", "filling": 0.0, "share_on_the_near_atoms": 0.63, "largest_shares": {"Hf179": 0.18, "Hf230": 0.18, "O160": 0.05, "O137": 0.04}}, {"eV": 2.21, "spin": "down", "filling": 0.0, "share_on_the_near_atoms": 0.38, "largest_shares": {"Hf179": 0.11, "Hf230": 0.1, "O160": 0.03, "O137": 0.02}}], "included_correction_for_periodic_images_eV": -0.01, "near_atoms_angstrom": {"Si4": [1.0, -0.29, 1.43], "O160": [1.1, 0.15, -1.73], "Hf230": [-0.29, 1.62, -1.32], "Hf179": [-0.22, -1.57, -1.87], "O121": [-1.18, -2.18, -0.32], "O116": [1.97, -1.43, 0.71], "O119": [-1.41, 2.11, 0.13], "O137": [-1.48, 0.01, -2.26], "Si11": [-0.52, -1.53, 2.66], "Si3": [-1.35, -3.06, 1.08], "O210": [1.15, 3.0, -1.45], "Si12": [2.28, 1.24, 2.61], "Si1": [-2.17, 2.82, 1.38], "Hf145": [2.96, 1.21, -2.14], "O123": [3.49, 1.85, -0.32], "O176": [1.24, -2.85, -2.52], "O229": [-0.99, 2.69, -2.87], "O216": [-1.29, -2.94, -3.07], "O151": [2.77, 0.6, -4.12], "O167": [0.75, 2.04, -4.89], "O187": [0.48, -0.81, -5.9], "Si141": [3.94, 0.83, -5.18], "Hf222": [1.11, 0.97, -6.52], "O158": [-0.77, 1.57, -7.2], "O128": [3.32, 0.65, -6.69], "O136": [1.56, -0.5, -8.1], "O186": [1.33, 2.47, -8.02]}}, "change of HSE06's formation energy in a cell of twice the area, eV": 0.08}, {"charge": "0", "formation_energy_eV": {"HSE06": 5.17, "HISS": 5.6, "r²SCAN": 5.34}, "in_HSE06": {"net_spin_moment_mu_B": 0, "atoms": [{"atom": "Si4", "bonds_angstrom": {"O116": 1.728, "Si11": 2.345, "Si12": 2.395, "Hf230": 3.069}, "bond_angles_degrees": [99.7, 102.7, 104.7, 107.9, 109.9, 130.6], "iao_charge": 0.23, "iao_charge_in_the_clean_stack": 1.01}, {"atom": "Hf230", "bonds_angstrom": {"O119": 1.921, "O210": 2.011, "O229": 2.069, "O160": 2.095, "O137": 2.226, "Si4": 3.069}, "iao_charge": 1.51, "iao_charge_in_the_clean_stack": 1.6}, {"atom": "Hf179", "bonds_angstrom": {"O121": 1.952, "O137": 2.064, "O176": 2.076, "O160": 2.226, "O216": 2.24, "O116": 2.723}, "iao_charge": 1.59, "iao_charge_in_the_clean_stack": 1.68}], "distances_across_the_defect_angstrom": {"Si4–Hf179": 3.06, "Si4–Hf230": 3.07, "Hf230–Hf179": 3.14}, "new_bonds_angstrom": {"Si4–Hf230": 3.07, "O116–Hf179": 2.72}, "largest_move_of_a_host_atom_angstrom": {"within 5 Å": 0.37, "beyond": 0.15}, "localised_orbitals": [{"eV": 2.13, "spin": "both", "filling": 0.0, "share_on_the_near_atoms": 0.36, "largest_shares": {"Hf230": 0.09, "Hf179": 0.08, "Si4": 0.05, "Si12": 0.04}}], "included_correction_for_periodic_images_eV": -0.01, "near_atoms_angstrom": {"Si4": [0.69, -0.27, 1.07], "Hf230": [-0.17, 1.62, -1.2], "Hf179": [-0.1, -1.5, -1.63], "O160": [1.24, 0.25, -1.94], "O116": [1.68, -1.54, 0.44], "O137": [-1.4, 0.02, -2.15], "O121": [-1.32, -2.25, -0.31], "O119": [-1.46, 2.24, 0.08], "Si11": [-0.6, -1.5, 2.59], "Si12": [2.06, 1.14, 2.43], "O210": [1.19, 3.08, -1.38], "Si3": [-1.49, -3.08, 1.09], "Si1": [-2.27, 2.84, 1.34], "O176": [1.28, -2.79, -2.48], "O123": [3.47, 1.82, -0.45], "O229": [-0.95, 2.69, -2.79], "Hf145": [2.99, 1.28, -2.31], "O216": [-1.24, -2.89, -2.96]}}, "change of HSE06's formation energy in a cell of twice the area, eV": 0.02, "higher_forms_without_the_electronic_search": {"r²SCAN": [{"eV_higher": 0.48, "net_spin_moment_mu_B": 0, "new_bonds_angstrom": {"Si4–Si7": 2.48, "Si4–Hf179": 3.02, "Si10–O116": 1.66}, "broken_bonds_angstrom": {"Si4–O116": 3.43, "Si7–Si10": 3.07}}]}}], "charges_tried_and_not_held": {"HSE06": {"−1": "an electron lay in the stack's own empty states, wholly or in part"}, "r²SCAN": {"−1": "an electron lay in the stack's own empty states, wholly or in part"}}, "agreement_of_the_functionals": {"formation_energies_of_one_sign": "3 of 3"}, "run_times": ["r²SCAN relaxation in our DFT code, 13 runs (233 to 234 atoms): 97 to 1,116 s each on 16 vCPUs (AMD EPYC, AMD EPYC 9755, Intel Xeon, Intel Xeon 6975P-C).", "search of the defect's forms with the learned potential PET-MAD, 2 runs (233 atoms): 362 to 383 s each on 16 vCPUs (AMD EPYC).", "r²SCAN single point with a search for lower states in our DFT code, 4 runs (233 to 234 atoms): 191 to 938 s each on 16 vCPUs (AMD EPYC, Intel Xeon).", "r²SCAN rough single points on the proposed forms in our DFT code (233 atoms): 241 s on 16 vCPUs (Intel Xeon).", "relaxations with a learned potential, and not DFT, 6 runs (233 atoms): 6 to 15 s each on one shared H100.", "HSE06 relaxation in our DFT code, 5 runs (233 to 234 atoms): 419 to 1,671 s each on 16 vCPUs (AMD EPYC, Intel Xeon).", "HSE06 single point with a search for lower states in our DFT code (234 atoms): 46 s on one H200.", "HSE06 single point with a search for lower states in our DFT code, 5 runs (233 atoms): 982 to 1,918 s each on 32 vCPUs (AMD EPYC, AMD EPYC 9755, Intel Xeon).", "HISS single point with a search for lower states in our DFT code, 3 runs (233 atoms): 872 to 1,884 s each on 32 vCPUs (AMD EPYC, Intel Xeon).", "HISS single point with a search for lower states in our DFT code (234 atoms): 94 s on one H100.", "TASK single point with a search for lower states in our DFT code, 4 runs (233 to 234 atoms): 209 to 620 s each on 16 vCPUs (AMD EPYC, Intel Xeon).", "HSE06 relaxation in our DFT code (468 atoms): 43 s on one H200.", "HSE06 relaxation in our DFT code, 3 runs (467 atoms): 44 to 87 s each on one H100."]}